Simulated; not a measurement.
{"formula": "Sr3InO", "space_group": "Pm-3m", "property": "surface energy and work function", "of": {"face": "(1 1 0)", "terminations": ["0.5 Sr (out of 2 Sr), with SrInO at 1.84 Å beneath it as cut", "1.5 Sr (out of 2 Sr), with SrInO at 1.84 Å beneath it as cut"]}, "method": {"name": "r²SCAN+rVV10 on a slab", "program": "dft", "known_error": "In our r²SCAN tests on four faces of Fe and Ni, work functions were 0.25 to 1.0 eV too low, and Fe's mean surface energy matched measurement; other magnets' are untested."}, "notes": ["The slab was started in the crystal's magnetic order, and no other was tried at the face.", "The surface stress is rough: in our test on one face of a metal, it went from 0.8 to 1.9 N/m with the mesh and the thickness.", "The cut shares one plane's atoms unevenly between the two sides, and a face that ends in a whole plane can have very different values.", "The cut breaks 16.0 Sr–In (3.64 to 3.69 Å) and 5.3 Sr–O (2.61 Å) bonds per nm², for the two new faces together.", "The slab's two sides differ, so its energy and stress are their means, and any pair of numbers is in the order of the terminations.", "The slab is bare and stoichiometric. A learned potential (PET-OMat) chose its cut and starting positions, from which r²SCAN+rVV10 relaxed it, with its middle held. A reconstruction may have been missed, and no other thickness was tried.", "The remaining notes are on the crystal's structure and ground state.", "r²SCAN+rVV10 can give a metal moments that are too large, or that the real one lacks, and can choose the wrong order."], "caution": "The crystal's structure or ground state is in some doubt; see the notes after the results.", "values": {"mean_surface_energy_J_per_m2": 0.91, "work_function_eV": [2.92, 2.88], "mean_tensile_surface_stress_averaged_over_directions_N_per_m": 0.1, "outer_atoms_move_out_from_slab_middle_A": [{"Sr": -0.17}, {"Sr": -0.05}]}, "structure": {"cell": {"a": 5.178}, "sites": [["Sr", "3c", 0, 0.5, 0.5], ["In", "1a", 0, 0, 0], ["O", "1b", 0.5, 0.5, 0.5]], "relaxed_in": "r²SCAN+rVV10", "starting_structure": "a calculated one, made by putting other elements into a structure from the Materials Project or the Crystallography Open Database and relaxing it with the learned potential PET-OMat", "slab": {"atoms": 60, "thickness_A": 11.1, "surface_cell": {"a": 7.38, "b": 20.39, "gamma": 90.0}}}, "ground_state": {"method": "r²SCAN+rVV10", "program": "dft", "energy_above_hull_meV_per_atom": 0, "magnetic_order": "antiferromagnetic"}, "notes_on_the_results": {"notes": ["Another cut of this face gives 0.9 J/m², as the mean of its two sides.", "The remaining notes are on the crystal's structure and ground state.", "In its magnetic order, a distortion strains the crystal by up to 1.6% and shifts atoms by up to 0.01 Å, which is averaged out in the structure that is given."]}, "run_times": {"this_property": ["The learned potential PET-OMat, first guess at the structure, which DFT may not use (20 atoms): 6 s on 4 vCPUs (Intel Xeon).", "The learned potential PET-OMat, screening and relaxations of candidate slabs, 4 runs: from 48 s (at most 96 atoms, 1 face) to 3.7 min (at most 142 atoms, 2 faces) on 16 vCPUs (AMD EPYC), summing to 7.1 min.", "r²SCAN+rVV10 relaxation in a fixed cell, 5 runs (spin-polarised, cell with vacuum): from 55 s (20 atoms, 49 k-points, 5 steps) to 12 min (80 atoms, 10 k-points, 7 steps) on 16 vCPUs (AMD EPYC), summing to 20 min.", "r²SCAN+rVV10 relaxation in a fixed cell (80 atoms, 10 k-points, spin-polarised, cell with vacuum, 10 steps): 18 min on 32 vCPUs (AMD EPYC).", "r²SCAN+rVV10 single point, 9 runs (spin-polarised): from 48 s (20 atoms, 484 k-points) to 24 min (80 atoms, 24 k-points, cell with vacuum) on 16 vCPUs (AMD EPYC), summing to 59 min.", "Together these used 32 vCPU-hours.", "These runs were for 6 cuts of its faces together."]}}